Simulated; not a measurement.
{"property": "charge levels of a point defect", "host": "crystalline InGaZnO₄, with Ga and Zn ordered in rows", "formula": "InGaZnO4", "space_group": "P2/m", "defect": "a vacancy of Ga", "symbol": "v_Ga", "method": "The defects' values and the gaps are calculated by DFT, and not measured. The main ones are the hybrid HSE06's, with PBE0's and r²SCAN's beside them where those were obtained. The program is the DFT code (and for some runs version 0.2.0), a plane-wave PAW code, at 420 eV, with one mean-value k-point in each supercell. In every functional the cell is held at r²SCAN's lattice, and the host's sites and the distances between them are r²SCAN's. At each charge r²SCAN relaxed many starts in the small cell (sites, bonds made or broken, spins and random moves), and the best of those in the main cell. HSE06 then relaxed the best few at the charges that might be stable, with further starts where a carrier might settle on one atom. PBE0, whose gap is wider, relaxed HSE06's lowest states again. Charged cells have Kumagai and Oba's correction (Phys. Rev. B 89, 195205), by our own code, with the static permittivity. Band edges are the perfect crystal's in the same functional, a hybrid's from a coarse mesh plus r²SCAN's change to a fine one, and they aren't shifted to the measured gap. As a check of the size, r²SCAN's lowest structures were relaxed again in the large cell. There is no spin–orbit coupling, dispersion term or vibrational energy. Each run's spin is collinear and fixed. Open shells with no net spin were tried only on dangling bonds in a covalent crystal, or where some moments had turned over by themselves. Holes on separate anions were mostly tried only with parallel spins, so their net spin is undecided.", "known_error": "Against 60 measured levels of pairs, most of them in Si and none a deep one in an oxide, this method's HSE06 missed by 0.09 eV on average and by at most 0.42, so close levels or spins may be in the wrong order, and 14 of the 60 came out metastable or at or beyond a band's edge. Against 18 measured binding energies HSE06 missed by 0.21 eV on average and by at most 0.74, nearly always binding too strongly. Other functionals' values weren't checked against measurements. Levels in wide-gap oxides and nitrides are probably less sure, since they move with the share of exact exchange. The large cell moved about 95% of r²SCAN's levels and bindings by 0.09 eV or less, though it tends to move a layered host's further. Searching 61 defects again, with three times the random moves, found a lower state in HSE06 for 5 of them, by 0.2 to 0.5 eV, and at 7 of 183 stable charges.", "definitions": "Each charge has the lowest sites, shape and spin that were found for it, so a level may join states on unlike sites. Levels are thermodynamic. Stable charges, structures and unlabelled values are HSE06's. A level at or just beyond an edge is of a localised state, and may lie inside the real gap, above all where HSE06's is too narrow. Another functional's values are for the same charges, from its own valence band, and may lie outside its own gap. They're left out where no such state was obtained in it, or its lowest isn't counted. A state isn't counted if a carrier has over 30% of its weight spread on the far half of the atoms, so shallow, hydrogen-like levels are missing, and such a donor or acceptor shows as charged across the gap. Nor is one in which the host breaks down at an extreme charge, by joining its anions with more holes than the parts bring or by further atoms leaving their sites, though most that have a milder charge's shape do count, as do most pairs with v_O at +2. Such states weren't searched in full. A state's energy is its cell's less the perfect cell's, with its electrons exchanged at the valence band's top and no reservoir for its atoms. Its nearest atoms are in Å from its middle. An atom's moment is the spin in its share of the cell, which can be a neighbour's dangling bond's. A small v is a vacancy.", "notes_with_values_in_HSE06_unless_they_name_another_method": ["Some of these results are doubtful; see the notes after them."], "band_gap_eV": {"HSE06": 2.98, "PBE0": 3.68, "r2SCAN": 1.78}, "stable_charges_in_HSE06": [0, -3], "charge_transition_levels": [{"transition": "(0/-3)", "above_valence_band_eV": {"HSE06": 1.64, "PBE0": 2.03, "r2SCAN": 0.66, "r2SCAN_in_the_large_cell": 0.66}, "below_conduction_band_in_HSE06_eV": 1.34}], "levels_of_metastable_charges_between": [{"transition": "(0/-1)", "above_valence_band_eV": {"HSE06": 1.85, "PBE0": 2.24, "r2SCAN": 0.33, "r2SCAN_in_the_large_cell": 0.33}, "below_conduction_band_in_HSE06_eV": 1.13}, {"transition": "(-1/-2)", "above_valence_band_eV": {"HSE06": 1.47, "PBE0": 1.85, "r2SCAN": 0.66, "r2SCAN_in_the_large_cell": 0.66}, "below_conduction_band_in_HSE06_eV": 1.51}, {"transition": "(-2/-3)", "above_valence_band_eV": {"HSE06": 1.61, "PBE0": 2.0, "r2SCAN": 0.99, "r2SCAN_in_the_large_cell": 0.98}, "below_conduction_band_in_HSE06_eV": 1.37}], "states": [{"method": "HSE06", "charge": 0, "stable_for_fermi_levels_eV": [0.0, 1.64], "net_spin_μB": 1, "structure": "One O lies between the sites, with 1 O at 1.30 Å and 1 In at 2.34 Å. A 4-fold site of O is empty, 1.09 Å from the O. A 5-fold site of Ga is empty, 1.44 Å from the O. The two empty sites are 1.94 Å apart. Its largest moments, in μB, are 0.52 on O and 0.41 on O.", "energy_eV": {"HSE06": 3792.588}, "of_which_Kumagai_Oba_correction_eV": 0, "nearest_atoms": ["O 0.44 0.31 0.15", "O 1.20 0.66 -0.84", "O -0.19 -2.28 -1.36", "O -2.08 0.96 -1.39", "In 1.58 0.87 2.11", "In -1.99 0.88 2.12", "In -0.21 -2.21 2.14", "O -0.14 -0.10 -3.53", "O -0.21 1.66 2.92", "O 1.36 -1.07 2.95", "O 1.52 2.74 1.02", "O -1.80 -1.06 3.06", "Zn 1.39 2.81 -0.96", "O 3.17 -0.14 1.06", "Zn 3.11 -0.23 -0.92", "Zn -0.24 -2.04 -3.38", "Zn -1.87 0.78 -3.40"], "next_state_found": {"method": "HSE06", "higher_by_eV": {"HSE06": 0.11}, "net_spin_μB": 1, "structure": "One O lies between the sites, with 1 O at 1.30 Å and 1 In at 2.25 Å. A 5-fold site of Ga is empty, 1.48 Å from the O. A 4-fold site of O is empty, 1.91 Å from the O. The two empty sites are 1.87 Å apart. Its largest moments, in μB, are 0.54 on O and 0.41 on O."}}, {"method": "HSE06", "charge": -1, "stable_for_fermi_levels_eV": null, "net_spin_μB": 0, "structure": "A 5-fold site of Ga is empty. Of the host's other atoms, these have drawn together: O–O from 2.91 to 1.47 Å.", "energy_eV": {"HSE06": 3794.439}, "of_which_Kumagai_Oba_correction_eV": 0.298}, {"method": "HSE06", "charge": -2, "stable_for_fermi_levels_eV": null, "net_spin_μB": 1, "structure": "A 5-fold site of Ga is empty. Its largest moments, in μB, are 0.88 on O.", "energy_eV": {"HSE06": 3795.911}, "of_which_Kumagai_Oba_correction_eV": 0.827}, {"method": "HSE06", "charge": -3, "stable_for_fermi_levels_eV": [1.64, 2.98], "net_spin_μB": 0, "structure": "A 5-fold site of Ga is empty. Of the host's other atoms, these have drawn together: In–O from 3.38 to 2.41 Å.", "energy_eV": {"HSE06": 3797.521}, "of_which_Kumagai_Oba_correction_eV": 1.658, "nearest_atoms": ["O -0.02 -0.01 2.13", "O 1.82 1.04 -0.49", "O -1.87 1.12 -0.37", "O 0.04 -2.19 -0.39", "O 0.07 0.04 -2.69", "Zn -1.64 0.94 -2.35", "Ga 1.65 0.95 -2.35", "Zn 0.00 -1.90 -2.36"]}], "search": {"charges_tried": [-5, -4, -3, -2, -1, 0, 1], "r2SCAN_relaxations_in_the_small_cell": 389, "r2SCAN_relaxations_in_the_main_cell": 28, "HSE06_relaxations": 42}, "host_crystal": {"lattice": "relaxed in r²SCAN", "primitive_cell_Å": ["6.6339 0.0247 0.0277", "-1.6478 2.8541 0.0000", "1.6985 0.9806 8.6079"], "atoms_Å": ["Ga 1.6543 2.8578 0.0470", "In 1.6927 2.8800 5.5759", "Ga 0.0327 1.9216 2.4968", "O 1.6350 2.8467 2.2002", "O 0.0520 1.9327 0.3436", "O 6.6606 1.9428 4.4664", "O 5.0066 0.9878 6.7130", "Zn 1.6929 0.9774 8.5639", "In 5.0097 2.8923 5.5897", "Zn 3.3403 1.9285 2.5878", "O 5.0529 2.9173 2.3209", "O 3.2680 1.8868 0.2505", "O 3.3670 1.9440 4.5695", "O 1.6662 0.9620 6.5822"], "static_permittivity_in_r2SCAN_xx_yy_zz": [9.2, 9.1, 17.2], "supercells": {"small": {"atoms": 84, "nearest_image_Å": 9.9}, "main": {"atoms": 168, "nearest_image_Å": 13.2, "matrix": [[-2, -3, 1], [0, 3, -1], [-1, -3, -1]], "k_point": [0.147, 0.187, -0.292]}, "large": {"atoms": 336, "nearest_image_Å": 17.3}}}, "notes_on_the_results": {"notes_with_values_in_HSE06_unless_they_name_another_method": ["v_Ga(0) has more of the host's atoms off their sites than at -3, so its further carriers may be held by the rearranged host as much as by the defect.", "In r²SCAN, at some Fermi levels, the atoms of v_Ga are lower as another defect of charge +1, which isn't counted. There: One O lies 0.59 Å from a 5-fold site of Ga, with 1 O at 1.28 Å. A 4-fold site of O is empty, 1.86 Å from the O. Its largest moments, in μB, are 0.96 on O, 0.43 on O, 0.23 on O and 0.23 on O.", "v_Ga(+1) has a state in which atoms of the host have joined or left their sites to take the further holes, which isn't counted. It would lie under the less positive charges for a Fermi level below 1.30 eV."]}, "run_times": ["search of many r²SCAN relaxations, four at a time, in the small cell, 7 runs (83 atoms): 462 to 3,836 s each on 16 vCPUs (AMD EPYC).", "r²SCAN relaxation, in the main cell, 29 runs: 79 to 748 s each on 8 vCPUs (AMD EPYC).", "HSE06 band edges, in the primitive cell (14 atoms): 20 s on 32 vCPUs (AMD EPYC).", "r²SCAN band edges, in the primitive cell, 2 runs (14 atoms): 8 to 75 s each on 32 vCPUs (AMD EPYC).", "HSE06 relaxation, in the main cell, 43 runs: 7 to 43 s each on one H100.", "r²SCAN relaxation, in the large cell: 64 s on 32 vCPUs (AMD EPYC).", "r²SCAN relaxation, in the large cell, 4 runs: 7 to 19 s each on one H100.", "PBE0 relaxation, in the main cell, 5 runs: 6 to 18 s each on one H100.", "PBE0 band edges, in the primitive cell (14 atoms): 19 s on 32 vCPUs (AMD EPYC)."]}